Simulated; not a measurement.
{"formula": "TlInRe2O8", "space_group": "P-3m1", "property": "electric field gradients and quadrupole couplings", "method": {"name": "r²SCAN", "program": "dft", "known_error": "In our tests on 74 crystals, 83 quadrupole couplings of various elements lay typically 10% from the measured ones, and within 25% four times in five, though small ones can be far off."}, "notes": ["The gradients are for atoms at rest. Vzz is the tensor's principal value of largest size. A coupling is the size of eQVzz/h, for the isotope's tabulated quadrupole moment Q (Stone, IAEA, INDC(NDS)-0833, 2021). A site's number counts its element's sites in the structure's order. The gradients are calculated with harder PAW data than usual, which can change the gradients at elements other than Re by about a tenth.", "Spin–orbit coupling is left out, which can move the gradients at and beside Tl, In and Re. In our tests it moved some heavy elements' by next to nothing, and Bi's in Bi₂Se₃ by over half.", "The remaining notes are on the crystal's structure and ground state.", "The gap in r²SCAN is typically 20 to 30% too narrow, by our tests.", "With spin–orbit coupling a gap in r²SCAN is usually too narrow, so it needn't be nearer the real one than the gap without."], "values": {"sites": {"Tl": {"Vzz_1e21_V_per_m2": -11.1, "asymmetry": 0.0}, "In": {"Vzz_1e21_V_per_m2": -3.27, "asymmetry": 0.0, "isotope": "115In", "quadrupole_coupling_size_MHz": 61.0, "highest_NQR_line_MHz": 10.2}, "Re": {"Vzz_1e21_V_per_m2": 3.89, "asymmetry": 0.0, "Vzz_axis": "along c (towards a neighbouring O)", "isotope": "187Re", "quadrupole_coupling_size_MHz": 182, "highest_NQR_line_MHz": 54.7}, "O1": {"Vzz_1e21_V_per_m2": 1.78, "asymmetry": 0.0, "isotope": "17O", "quadrupole_coupling_size_MHz": 1.1, "highest_NQR_line_MHz": 0.33}, "O2": {"Vzz_1e21_V_per_m2": 2.92, "asymmetry": 0.43, "isotope": "17O", "quadrupole_coupling_size_MHz": 1.81, "highest_NQR_line_MHz": 0.524}}}, "structure": {"cell": {"a": 6.111, "c": 8.38}, "sites": [["Tl", "1a", 0, 0, 0], ["In", "1b", 0, 0, 0.5], ["Re", "2d", "1/3", "2/3", 0.1935], ["O", "2d", "1/3", "2/3", 0.9878], ["O", "6i", 0.1784, 0.8216, 0.2611]], "relaxed_in": "r²SCAN", "starting_structure": "a calculated one from the Alexandria database"}, "ground_state": {"method": "r²SCAN", "program": "dft", "energy_above_hull_meV_per_atom": 143, "magnetic_order": "none"}, "notes_on_the_results": {"notes": ["By Löwdin's projections, Re's d orbitals hold 4.61 electrons, and dxy + dx²−y² − (dxz + dyz)/2 − dz² is +0.01, with z along the axis of Vzz. These counts move charge from anions to cations, so they compare only between sites with like neighbours, and to about 0.03 electron. A positive imbalance makes Vzz more positive, but uneven p orbitals, which aren't counted, often outweigh it."]}, "run_times": {"this_property": ["r²SCAN single point with electric field gradients (12 atoms, 144 k-points, 800 eV cutoff): 30 s on 4 vCPUs (Intel Xeon).", "r²SCAN single point (12 atoms, 144 k-points): 11 s on 4 vCPUs (Intel Xeon).", "Together these used 2.7 vCPU-minutes."]}}